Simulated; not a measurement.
{"formula": "KNO3", "space_group": "R3m", "property": "Seebeck coefficient against doping and temperature", "of": {"carriers": "holes"}, "method": {"name": "Boltzmann equation at a constant relaxation time, on r²SCAN's bands with spin–orbit coupling", "program": "The DFT code and BoltzTraP2 26.3.1", "known_error": "In our only tests with gaps over 1 eV in r²SCAN, on three oxides and TiCoSb, whose gaps reach 2.2 eV, it fell short of all 14 measured coefficients, typically by a third."}, "notes": ["BoltzTraP2 interpolated the bands from 85 k-points that symmetry leaves distinct, and misses further points near the edges by about 1 meV.", "Each mass is that of one parabolic band with as many holes and the same conductivity or Seebeck coefficient.", "The values without an axis are for grains of all orientations side by side.", "While one sign of carrier conducts, the coefficient depends on how the relaxation time changes with energy, and not on its length. The second set of values has scattering in proportion to the density of states, which in doped crystals missed measurements by more, nearly always falling short, and sometimes had the wrong sign.", "Doping only moves the Fermi level in the static crystal's bands, which is crude at 10²¹ per cm³. Phonon drag and polarons are left out, and whether the crystal can be so doped or so heated isn't calculated.", "The remaining notes are on the crystal's structure and ground state.", "The gap in r²SCAN is typically 20 to 30% too narrow, by our tests."], "caution": "Some of these results are doubtful; see the notes after them.", "structure": {"cell": {"a": 5.446, "c": 8.827}, "sites": [["K", "3a", 0, 0, 0], ["N", "3a", 0, 0, 0.4362], ["O", "9b", 0.1329, 0.8671, 0.4348]], "relaxed_in": "r²SCAN", "starting_structure": "a measured one from the Crystallography Open Database"}, "values": {"net_doping_per_cm3": [1e+18, 1e+19, 1e+20, 1e+21], "seebeck_coefficient_microvolt_per_K": {"300 K": [691, 492, 297, 127], "600 K": [781, 583, 385, 195], "900 K": [819, 620, 422, 226]}, "seebeck_coefficient_with_scattering_by_density_of_states_microvolt_per_K": {"300 K": [628, 430, 237, 73], "600 K": [718, 520, 322, 134], "900 K": [766, 567, 369, 174]}, "seebeck_coefficient_by_axis_microvolt_per_K": {"a": {"300 K": [692, 494, 298, 128], "600 K": [782, 584, 387, 196], "900 K": [820, 622, 423, 226]}, "c": {"300 K": [681, 482, 287, 112], "600 K": [764, 566, 369, 178], "900 K": [807, 609, 411, 215]}}, "conductivity_over_relaxation_time_1e18_per_ohm_m_s": {"300 K": [0.0069, 0.069, 0.68, 6.3], "600 K": [0.0055, 0.055, 0.55, 5.1], "900 K": [0.0042, 0.042, 0.42, 3.9]}, "conductivity_over_relaxation_time_by_axis_1e18_per_ohm_m_s": {"a": {"300 K": [0.0094, 0.094, 0.93, 8.6], "600 K": [0.0076, 0.076, 0.75, 7.0], "900 K": [0.0058, 0.058, 0.58, 5.4]}, "c": {"300 K": [0.002, 0.02, 0.19, 1.7], "600 K": [0.0014, 0.014, 0.14, 1.2], "900 K": [0.001, 0.01, 0.099, 0.9]}}, "fermi_level_below_the_valence_band_top_eV": {"300 K": [-0.14, -0.08, -0.02, 0.07], "600 K": [-0.35, -0.23, -0.11, 0.03], "900 K": [-0.58, -0.4, -0.22, -0.03]}, "conductivity_mass_in_electron_masses": {"300 K": [4.1, 4.1, 4.1, 4.5], "600 K": [5.1, 5.1, 5.1, 5.5], "900 K": [6.7, 6.7, 6.8, 7.2]}, "seebeck_mass_in_electron_masses": {"300 K": [4.6, 4.6, 4.6, 4.8], "600 K": [4.6, 4.6, 4.6, 4.6], "900 K": [4.1, 4.1, 4.1, 4.0]}, "highest_power_factor_over_relaxation_time_1e10_W_per_m_K2_s": {"300 K": 10, "600 K": 19, "900 K": 20}, "doping_at_that_power_factor_per_cm3": {"300 K": 9e+20, "600 K": 1e+21, "900 K": 1e+21}, "seebeck_coefficient_at_that_power_factor_microvolt_per_K": {"300 K": 136, "600 K": 195, "900 K": 226}, "gap_of_these_bands_eV": 3.62}, "ground_state": {"method": "r²SCAN", "program": "dft", "energy_above_hull_meV_per_atom": 0, "magnetic_order": "none"}, "notes_on_the_results": {"notes": ["The bands have a gap of 3.62 eV, against a gap of 3.62 eV without spin–orbit coupling.", "Within 0.3 eV of their top, the valence bands have maxima at the zone-boundary point k = (0, 0, 1.5) (one valley). Here k is in the reciprocal axes of the conventional cell. Valleys with a barrier of under 15 meV between them count as one.", "The highest power factor is sought among the dopings of 10¹⁷ to 10²¹ per cm³ that give the coefficient the carriers' own sign, and leave the Fermi level within 0.5 eV of the gap. At 600 and 900 K it is still rising at one of those limits."]}, "run_times": {"this_property": ["r²SCAN+SOC single point with band energies (5 atoms, 175 k-points, bands at 85 k-points): 6 s on 16 vCPUs (AMD EPYC).", "r²SCAN+SOC single point with band energies (5 atoms, 175 k-points, bands at 20 k-points): 10 s on 4 vCPUs (AMD EPYC).", "BoltzTraP2, band interpolation and Boltzmann transport (5 atoms, 4 bands, 85 irreducible k-points): 6 s on 4 vCPUs (Intel Xeon).", "BoltzTraP2, band interpolation and search for valleys (5 atoms, 4 bands, 85 irreducible k-points): 3 s on 4 vCPUs (Intel Xeon).", "Together these used 2.9 vCPU-minutes."]}}